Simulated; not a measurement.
{"formula": "Ag2CdSiSe3S", "space_group": "Cm", "property": "Seebeck coefficient against doping and temperature", "of": {"carriers": "holes"}, "method": {"name": "Boltzmann equation at a constant relaxation time, on r²SCAN's bands with spin–orbit coupling and without rVV10", "program": "The DFT code and BoltzTraP2 26.3.1", "known_error": "In our tests on 18 doped crystals with gaps under 1 eV in r²SCAN, it missed 76 measured coefficients by 24 μV/K in the median, and nine in ten by under 100."}, "notes": ["BoltzTraP2 interpolated the bands from 343 k-points that symmetry leaves distinct, and misses further points near the edges by about 1 meV.", "Each mass is that of one parabolic band with as many holes and the same conductivity or Seebeck coefficient. Those are of the holes alone, and count the undoped crystal's own among them.", "The values without an axis are for grains of all orientations side by side. In so low a symmetry the axes are the conductivity's principal ones, which are found anew at each doping and temperature.", "While one sign of carrier conducts, the coefficient depends on how the relaxation time changes with energy, and not on its length. The second set of values has scattering in proportion to the density of states, which in doped crystals missed measurements by more, nearly always falling short, and sometimes had the wrong sign.", "The highest power factor is sought among the dopings of 10¹⁷ to 10²¹ per cm³ that give the coefficient the carriers' own sign, and leave the Fermi level within 0.5 eV of the gap.", "Doping only moves the Fermi level in the static crystal's bands, which is crude at 10²¹ per cm³. Phonon drag and polarons are left out, and whether the crystal can be so doped or so heated isn't calculated.", "The remaining notes are on the crystal's structure and ground state.", "r²SCAN+rVV10 puts Cu's and Ag's filled d levels too high, so such a compound's gap is typically 0.6 to 1.1 eV too narrow, and can close."], "caution": "Some of these results are doubtful; see the notes after them.", "structure": {"cell": {"a": 8.05, "b": 8.149, "c": 7.134, "beta": 123.69}, "sites": [["Ag", "4b", 0, 0.2303, 0], ["Cd", "2a", 0.5122, 0, 0.4839], ["Si", "2a", 1.0114, 0, 0.4836], ["Se", "2a", 0.6703, 0, 0.2408], ["Se", "4b", 0.1157, 0.2221, 0.7178], ["S", "2a", 0.1257, 0, 0.2758]], "relaxed_in": "r²SCAN+rVV10", "starting_structure": "a calculated one from the Open Quantum Materials Database"}, "values": {"net_doping_per_cm3": [1e+18, 1e+19, 1e+20, 1e+21], "seebeck_coefficient_microvolt_per_K": {"300 K": [532, 337, 162, 60], "600 K": [647, 450, 260, 112], "900 K": [551, 514, 322, 149]}, "seebeck_coefficient_with_scattering_by_density_of_states_microvolt_per_K": {"300 K": [458, 264, 98, 7], "600 K": [558, 364, 176, 35], "900 K": [-428, 374, 234, 70]}, "seebeck_coefficient_by_axis_microvolt_per_K": {"best conducting": {"300 K": [532, 336, 161, 59], "600 K": [644, 447, 257, 104], "900 K": [607, 506, 312, 136]}, "second": {"300 K": [534, 338, 161, 47], "600 K": [639, 441, 250, 103], "900 K": [523, 507, 314, 147]}, "third": {"300 K": [529, 335, 178, 111], "600 K": [722, 526, 341, 176], "900 K": [355, 593, 403, 213]}}, "conductivity_over_relaxation_time_1e18_per_ohm_m_s": {"300 K": [0.032, 0.31, 3.0, 22], "600 K": [0.026, 0.26, 2.5, 20], "900 K": [0.025, 0.22, 2.1, 18]}, "conductivity_over_relaxation_time_by_axis_1e18_per_ohm_m_s": {"best conducting": {"300 K": [0.059, 0.58, 5.5, 41], "600 K": [0.048, 0.48, 4.6, 36], "900 K": [0.042, 0.38, 3.7, 30]}, "second": {"300 K": [0.032, 0.32, 3.1, 20], "600 K": [0.026, 0.26, 2.5, 18], "900 K": [0.024, 0.2, 2.0, 16]}, "third": {"300 K": [0.0044, 0.043, 0.38, 6.5], "600 K": [0.0049, 0.049, 0.5, 6.7], "900 K": [0.0084, 0.059, 0.6, 6.8]}}, "undoped_seebeck_coefficient_microvolt_per_K": {"600 K": -555, "900 K": -385}, "undoped_seebeck_coefficient_with_scattering_by_density_of_states_microvolt_per_K": {"600 K": -770, "900 K": -506}, "undoped_seebeck_coefficient_by_axis_microvolt_per_K": {"best conducting": {"600 K": -390, "900 K": -279}, "second": {"600 K": -581, "900 K": -408}, "third": {"600 K": -766, "900 K": -504}}, "undoped_conductivity_over_relaxation_time_1e18_per_ohm_m_s": {"600 K": 0.0006, "900 K": 0.023}, "undoped_conductivity_over_relaxation_time_by_axis_1e18_per_ohm_m_s": {"best conducting": {"600 K": 0.00069, "900 K": 0.026}, "second": {"600 K": 0.00065, "900 K": 0.025}, "third": {"600 K": 0.00046, "900 K": 0.018}}, "undoped_carriers_of_each_sign_per_cm3": {"600 K": 3300000000000000.0, "900 K": 1.4e+17}, "fermi_level_below_the_valence_band_top_eV": {"300 K": [-0.09, -0.03, 0.05, 0.2], "600 K": [-0.25, -0.13, 0.0, 0.17], "900 K": [-0.44, -0.27, -0.08, 0.14]}, "conductivity_mass_in_electron_masses": {"300 K": [0.89, 0.89, 0.95, 1.3], "600 K": [1.1, 1.1, 1.1, 1.4], "900 K": [1.3, 1.3, 1.3, 1.6]}, "seebeck_mass_in_electron_masses": {"300 K": [1.4, 1.4, 1.5, 2.1], "600 K": [1.6, 1.7, 1.7, 2.1], "900 K": [1.8, 1.8, 1.9, 2.0]}, "highest_power_factor_over_relaxation_time_1e10_W_per_m_K2_s": {"300 K": 8.4, "600 K": 26, "900 K": 39}, "doping_at_that_power_factor_per_cm3": {"300 K": 3e+20, "600 K": 7e+20, "900 K": 9e+20}, "seebeck_coefficient_at_that_power_factor_microvolt_per_K": {"300 K": 106, "600 K": 128, "900 K": 159}, "gap_of_these_bands_eV": 0.92}, "ground_state": {"method": "r²SCAN+rVV10", "program": "dft", "energy_above_hull_meV_per_atom": 43, "magnetic_order": "none"}, "notes_on_the_results": {"notes": ["The undoped crystal's own electrons and holes change the coefficient by 10 μV/K or more up to 10¹⁸ per cm³ at 900 K, and the second set's often at heavier doping and lower temperature too. Those values hang on the gap, and on giving electrons and holes the same relaxation time. r²SCAN usually makes a gap too narrow. HSE06 gives these bands a gap of 1.51 eV.", "The bands have a gap of 0.92 eV, against a gap of 0.94 eV without spin–orbit coupling.", "Within 0.3 eV of their top, the valence bands have maxima at the zone-boundary point k = (1, 0, −0.5) (one valley), at Γ (one valley, 0.12 eV lower) and at Γ (one valley, 0.20 eV lower). Here k is in the reciprocal axes of the conventional cell. Valleys with a barrier of under 15 meV between them count as one.", "The undoped values hang on the gap, and the coefficient above all on the assumption that electrons and holes have the same relaxation time. At 600 K they hold only for a perfect crystal, since a real one's defects can outnumber so few carriers. At 600 K the coefficient can be tens of μV/K off, since the sums count no state over 18 kT from the Fermi level. At 300 K the gap is too wide for the sums to give them."]}, "run_times": {"this_property": ["r²SCAN single point, 2 runs (8 atoms): 14 s (60 k-points) and 16 s (200 k-points) on 4 vCPUs.", "r²SCAN single point with band energies, 2 runs (8 atoms, 128 k-points): 15 s (bands at 10 k-points) and 46 s (bands at 173 k-points) on 4 vCPUs (Intel Xeon).", "r²SCAN+SOC single point with band energies, 4 runs (8 atoms, 100 k-points): from 29 s (bands at 33 k-points) to 50 s (bands at 119 k-points) on 16 vCPUs (AMD EPYC), summing to 2.8 min.", "BoltzTraP2, band interpolation and Boltzmann transport (8 atoms, 8 bands, 343 irreducible k-points): 19 s on 4 vCPUs (AMD EPYC).", "BoltzTraP2, band interpolation and search for valleys (8 atoms, 8 bands, 343 irreducible k-points): 16 s on 4 vCPUs (AMD EPYC).", "Together these used 53 vCPU-minutes."]}}